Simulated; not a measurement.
{"formula": "Ti5Rh6Au", "space_group": "Immm", "property": "optical response and colour of a metal", "method": {"name": "r²SCAN", "program": "dft", "known_error": "In our tests on 21 metals, its reflectance near 633 nm missed the measured one by 4 percentage points in the median, but by 19 to 28 in copper, TiN and AuAl₂, and in an earlier test by 38 in VN."}, "notes": ["The spectrum is that of independent particles, without local fields or spin–orbit coupling. The free electrons' damping isn't calculated, but taken as 0.1 eV. The transitions between bands are smeared by 0.1 eV, and their lifetimes, which would smooth peaks and dips, are left out.", "A reflectance is a flat surface's at normal incidence, and the colour is that of its mirror reflection in daylight. They and ε are means over polarisations. The film is free-standing and has that mean ε, and the sunlight is AM1.5G. The sphere is far smaller than the wavelength, and a value for a range is a mean over photon energy. The dip is the lowest clear local minimum from 390 to 750 nm, and its place is only rough.", "The lowest plasmon is taken as the first energy at which ε₁ rises through zero with an ε₂ under 2, or under 5 if that zero is sharp. The strongest peak of energy loss can lie far higher. Over 8 eV ε₁ often grazes zero, so the plasmon can be many eV wide, and another zero could have counted. Its energy hasn't been tested against measurement."], "structure": {"cell": {"a": 4.241, "b": 6.745, "c": 12.438}, "sites": [["Ti", "2a", 0, 0, 0], ["Ti", "4i", 0, 0, 0.353], ["Ti", "4j", 0.5, 0, 0.1795], ["Rh", "4h", 0, 0.2839, 0.5], ["Rh", "8l", 0, 0.2239, 0.1725], ["Au", "2d", 0.5, 0, 0.5]], "relaxed_in": "r²SCAN", "starting_structure": "a guess, made by putting other elements into another crystal's structure, and relaxing or resizing it with learned potentials"}, "values": {"unscreened_plasma_energy_of_free_electrons_eV": 2.91, "least_unscreened_plasma_energy_over_polarisations_eV": 2.42, "polarisation_of_plasmon_and_onset": "along b", "lowest_plasmon_eV": 10.64, "interband_onset_eV": null, "reflectance_percent": {"450 nm": 55, "550 nm": 52, "633 nm": 52, "650 nm": 53}, "permittivity_at_633_nm": {"ε1": 9.2, "ε2": 24}, "dip_in_reflectance": {"wavelength_nm": 600, "reflectance_percent": 51}, "interband_ε2": {"0.5 eV": 51, "0.75 eV": 39, "1 eV": 35, "1.25 eV": 32, "1.5 eV": 28, "2 eV": 23, "3 eV": 28, "5 eV": 10}, "colour_CIELAB": {"L*": 77, "a*": 0, "b*": -3, "C*": 3}, "sunlight_absorbed_by_an_opaque_piece_percent": 44, "daylight_through_a_10_nm_film_percent": 18, "width_of_hyperbolic_range_eV": 0.0, "absorption_of_a_small_sphere_in_water_um2_per_um3": {"400 to 700 nm": 8.1, "700 to 1350 nm": 3.9}, "mean_interband_ε2_from_800_to_2500_nm": 36}, "ground_state": {"method": "r²SCAN", "program": "dft", "energy_above_hull_meV_per_atom": 19, "magnetic_order": "none"}, "notes_on_the_results": {"notes": ["The free electrons' plasma energy is 2.91 eV (2.4 along a, 3.7 along b and 2.4 along c). The plasmon is given for light polarised along b, where the crystal conducts best. That polarisation's ε₁ first rises through zero at 0.68 eV, but with an ε₂ of 34 that is too damped to count as a plasmon. The lowest zero that is sharp, or has little loss, is the plasmon at 10.64 eV.", "Up to 8 eV, the mean ε₂ of the transitions between bands has a local peak of 28 at 3.2 eV. For light polarised along b, the ε₂ of the transitions between bands is already over 1 at 0.3 eV, the lowest energy that is looked at, so no onset is given. A clear window, in which it stays under 1 just above the plasmon, is looked for only where the plasmon lies under 5 eV.", "At 633 nm, depending on the polarisation, it reflects 52% along a, 49% along b and 56% along c, a contrast of 6 points by the unrounded values.", "The absorption of a small sphere of it in water has no strong, clear peak between 0.5 and 5 eV, but rises to 42 μm² per μm³ by 5 eV. The sphere's plasmon needs ε₁ near −3.5 and a small ε₂.", "From 0.50 eV to 0.68 eV, ε₁ is negative for one polarisation and positive for another, and that is the widest of several such stretches. But to count as hyperbolic it has to be larger in size than ε₂ in both, and no such range is 0.05 eV wide. Within that stretch it comes nearest at 0.62 eV, where ε is 11 + 49i along a, −7.8 + 36i along b and 6.8 + 50i along c."]}, "run_times": {"this_property": ["r²SCAN single point with independent-particle optics (12 atoms, 320 k-points, 160-point k-mesh for the optics, 202 bands, k·p interpolation between the k-points): 3.2 min on 4 vCPUs (AMD EPYC)."]}}